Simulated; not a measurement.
{"material": "amorphous SiO₂/largely crystalline HfO₂ with an oxide layer of 50% Al and 50% Ba", "family": "dipole layers between amorphous silica and largely crystalline hafnia", "design": {"dopant": "Ba", "codopant": "Al", "share": 50}, "added_cations_1e14_per_cm2": {"Al": 3.63, "Ba": 3.63}, "method": "Learned potentials made this structure. NEP89 quenched the two films, and PET-MAD relaxed them, and then, with every mass set to 25 u, melted the middle of the stack at 5000 K, held it at 3200 K for 4.5 ps, cooled it to 1400 K in 9 ps and then to 100 K, and relaxed it. r²SCAN at 500 eV (PAW, Γ point, dipole correction) then relaxed it for up to 12 steps, towards 0.12 eV/Å. Atoms tagged 0 stayed where the potentials put them, and those tagged 2 moved as one body. The undoped stacks' and crystalline oxides' values were calculated beforehand in the DFT code, with the same PAW files. A threshold shift is the vacuum step of a blank, which is the same stack with a layer of HfO₂, less this stack's.", "check_against_measurements": "This method missed its check: for six elements, differences between mean shifts were 0.32 V off, where 0.25 was allowed and predicting no change gives 0.44. That supports a large change's direction, and not its size. The other quantities are unchecked. Measured with Al alone, in other stacks: +40 mV for each 10¹⁴/cm² (Suarez-Segovia et al., IEEE Electron Device Letters), and +0.12 V for 0.56 nm of its oxide (Zheng et al., IEEE Transactions on Electron Devices, 2022). No measured shift was compared for Ba.", "limits": "There is no silicon channel, gate metal or fixed charge, and the layer was put at the interface by hand. The potentials have no explicit long-range electrostatics. PET-MAD's energies favour large dipoles more than r²SCAN's do, so it probably exaggerates differences between layers. The slab's free faces can set its gap. The melt's height is fixed by an assumed volume for each oxide, which the added thickness mostly repeats.", "note": "This is one small glass. Its step scatters from glass to glass by 0.6 to 1.2 V, depending on the layer, so only the mean of many is a prediction. A state's shares are as the DFT code divides it among the atoms, and another division would give other shares.", "zero_of_the_shifts": "The blank only adds HfO₂ to HfO₂, which should shift nothing, yet its vacuum step lies 0.26 ± 0.05 V from that of the stack with no layer, for an unknown cause. So the zero of these shifts is unsure by about that much, and those from the blank were mostly more negative than the measured ones.", "threshold_shift_of_all_cells_V": {"mean": -0.695, "standard_error": 0.081, "cells": 128, "mean_from_the_stack_with_no_layer": -0.43}, "r2SCAN": {"vacuum_step_hafnia_less_silica_eV": -0.674, "slab_gap_eV": 4.258, "highest_filled_state_shares": {"O": 0.93, "Si": 0.0, "Hf": 0.06, "Ba": 0.01, "Al": 0.0}, "lowest_empty_state_shares": {"O": 0.5, "Si": 0.02, "Hf": 0.4, "Ba": 0.07, "Al": 0.02}, "threshold_shift_V": -0.295, "largest_force_left_eV_per_angstrom": 0.138, "dopants": {"Al": {"effective_coordination_number": 3.93, "oxygen_bond_angstrom": 1.752, "share_of_its_oxygens_on_Si": 0.23, "share_of_its_oxygens_on_Hf": 0.62}, "Ba": {"effective_coordination_number": 4.57, "oxygen_bond_angstrom": 2.675, "share_of_its_oxygens_on_Si": 0.36, "share_of_its_oxygens_on_Hf": 0.57}}, "Si_O_Si_bridges": 45, "oxygens_on_one_Si": 6, "O_O_bonds": 0}, "structure_from_the_learned_potentials": {"cell_angstrom": [10.5, 10.5, 29.0], "elements": "O O O Si O O Si O O Si Si Si O O Si Si O Si O Si O Si Si Si O O Si O Si O O O Si Si O O Si O O Si O O Si O O O O O O O O O O Si O Si Si O O Si O O O O O O O O Si O O O O Hf Hf O O O O O O O O Hf Hf O O Hf O O O Hf O O O O Hf Hf O O O O Hf O Hf O O O Hf O Hf Hf O O O O O Hf Hf Hf O O O Hf Hf O O Hf O Hf O O O Hf O Hf O O O O Hf O Hf O Ba O O O Al O Ba Al O Ba O O Al O Al O Ba O", "tags": "011011110011110001000010000011011101011110111101000011001110011110001010212112212221211212111111112222111222212212111221122122111222221121122211111111111111111111", "positions_angstrom": [[9.99, 1.163, 5.299], [5.996, 3.814, 11.459], [6.977, 9.457, 13.2], [6.334, 0.602, 7.088], [10.255, 8.272, 9.308], [7.618, 5.283, 12.716], [9.143, 2.804, 10.452], [0.066, 9.496, 11.766], [8.33, 4.993, 7.791], [7.31, 4.896, 9.055], [1.11, 2.817, 8.665], [4.464, 8.814, 9.828], [8.199, 9.35, 10.327], [0.193, 3.13, 9.97], [10.016, 8.405, 7.679], [2.273, 7.023, 6.909], [2.165, 5.665, 6.01], [8.412, 6.019, 11.446], [5.89, 4.426, 8.375], [10.462, 2.546, 6.088], [2.137, 4.033, 8.08], [7.879, 7.685, 5.865], [4.465, 3.648, 11.019], [8.198, 4.75, 6.174], [9.816, 9.944, 7.178], [5.176, 10.099, 6.536], [4.969, 8.501, 6.758], [7.59, 0.715, 6.07], [7.203, 3.648, 12.542], [7.391, 6.072, 10.148], [8.616, 7.689, 7.303], [6.644, 2.949, 13.867], [0.647, 5.286, 12.057], [9.605, 8.696, 10.791], [2.608, 6.528, 8.434], [7.953, 3.585, 9.729], [9.007, 10.452, 5.853], [4.311, 2.371, 10.015], [3.912, 5.018, 10.334], [7.677, 0.289, 9.915], [2.332, 1.305, 11.325], [3.49, 7.952, 6.314], [6.004, 10.265, 12.229], [8.961, 7.477, 11.725], [8.946, 1.28, 9.932], [6.666, 0.78, 11.103], [8.546, 9.016, 5.102], [9.718, 5.102, 11.203], [6.987, 0.029, 8.453], [0.841, 7.789, 6.958], [8.214, 6.169, 5.331], [1.482, 3.083, 5.727], [3.509, 7.669, 10.493], [2.175, 2.538, 12.428], [6.249, 7.796, 6.02], [5.566, 3.624, 6.976], [2.879, 6.239, 9.996], [5.045, 0.687, 13.2], [2.125, 1.573, 8.788], [2.477, 4.132, 6.495], [10.492, 2.224, 7.67], [8.573, 2.846, 12.038], [5.279, 9.142, 11.221], [3.69, 10.228, 9.574], [3.632, 3.292, 12.377], [5.664, 2.043, 7.288], [4.088, 3.887, 6.348], [4.992, 8.235, 8.347], [3.175, 1.214, 9.929], [6.736, 4.058, 5.927], [1.601, 6.025, 10.938], [9.41, 3.754, 5.744], [3.686, 0.331, 21.885], [8.796, 0.376, 19.804], [2.273, 5.588, 22.37], [5.384, 3.847, 17.553], [2.94, 7.383, 17.929], [8.894, 2.089, 23.849], [8.896, 9.085, 23.85], [2.55, 5.622, 20.105], [1.158, 0.338, 22.084], [6.409, 3.84, 22.085], [0.836, 9.089, 23.896], [6.864, 5.441, 17.965], [10.19, 0.338, 23.477], [8.986, 5.665, 18.198], [10.482, 0.807, 19.022], [2.274, 9.088, 22.37], [7.14, 7.454, 18.467], [8.895, 5.59, 23.852], [0.061, 7.684, 18.931], [9.015, 4.037, 19.751], [7.962, 2.142, 20.249], [5.071, 1.969, 19.388], [2.904, 3.651, 17.981], [4.868, 9.181, 18.943], [3.894, 7.424, 19.691], [6.481, 2.088, 17.889], [8.937, 7.332, 21.892], [3.644, 9.086, 23.843], [8.938, 0.333, 21.893], [0.836, 2.089, 23.897], [3.376, 9.268, 16.757], [2.7, 9.059, 20.312], [0.881, 5.863, 18.836], [6.41, 0.34, 22.084], [3.684, 3.835, 21.886], [1.156, 3.838, 22.082], [4.937, 7.338, 23.471], [2.493, 7.995, 15.431], [7.526, 9.089, 22.377], [2.272, 2.089, 22.369], [8.073, 9.068, 20.289], [6.084, 2.088, 23.898], [5.218, 8.813, 16.239], [7.816, 3.511, 18.077], [2.794, 0.354, 18.054], [4.937, 0.337, 23.47], [10.19, 3.837, 23.476], [1.368, 2.068, 18.353], [2.588, 2.095, 20.175], [1.159, 7.337, 22.083], [6.411, 7.34, 22.086], [4.009, 3.872, 19.622], [4.937, 3.838, 23.47], [6.084, 5.588, 23.898], [7.567, 5.472, 20.266], [6.842, 9.049, 17.364], [8.2, 8.926, 16.016], [7.524, 2.089, 22.376], [3.642, 2.086, 23.84], [3.644, 5.589, 23.841], [0.837, 5.587, 23.896], [10.19, 7.337, 23.475], [3.026, 0.013, 15.31], [8.848, 7.18, 19.762], [3.686, 7.334, 21.885], [5.011, 5.678, 19.326], [3.916, 2.624, 15.323], [8.935, 3.836, 21.893], [7.525, 5.589, 22.378], [6.084, 9.09, 23.897], [3.778, 0.252, 19.771], [10.16, 5.613, 20.436], [5.683, 7.04, 14.365], [1.726, 1.694, 13.696], [1.188, 2.015, 16.422], [0.314, 3.702, 18.886], [2.403, 1.619, 15.286], [6.244, 1.349, 16.037], [9.512, 6.542, 15.546], [5.388, 1.847, 14.545], [1.134, 3.74, 12.253], [8.62, 0.331, 14.382], [7.459, 0.302, 18.241], [0.495, 6.092, 13.398], [3.946, 3.944, 16.526], [3.796, 5.483, 15.784], [2.529, 6.512, 16.336], [6.943, 5.955, 16.118], [2.212, 9.271, 12.963], [1.063, 5.758, 16.831]]}, "structure_after_r2SCAN": {"cell_angstrom": [10.5, 10.5, 29.0], "elements": "O O O Si O O Si O O Si Si Si O O Si Si O Si O Si O Si Si Si O O Si O Si O O O Si Si O O Si O O Si O O Si O O O O O O O O O O Si O Si Si O O Si O O O O O O O O Si O O O O Hf Hf O O O O O O O O Hf Hf O O Hf O O O Hf O O O O Hf Hf O O O O Hf O Hf O O O Hf O Hf Hf O O O O O Hf Hf Hf O O O Hf Hf O O Hf O Hf O O O Hf O Hf O O O O Hf O Hf O Ba O O O Al O Ba Al O Ba O O Al O Al O Ba O", "tags": "011011110011110001000010000011011101011110111101000011001110011110001010212112212221211212111111112222111222212212111221122122111222221121122211111111111111111111", "positions_angstrom": [[9.99, 1.163, 5.299], [6.086, 3.724, 11.406], [7.208, 9.379, 13.067], [6.334, 0.602, 7.088], [10.296, 8.252, 9.3], [7.739, 5.171, 12.63], [9.209, 2.756, 10.368], [0.044, 9.454, 11.802], [8.33, 4.993, 7.791], [7.31, 4.896, 9.055], [1.155, 2.779, 8.642], [4.514, 8.796, 9.832], [8.248, 9.316, 10.25], [0.271, 3.095, 9.964], [10.016, 8.405, 7.679], [2.273, 7.023, 6.909], [2.165, 5.665, 6.01], [8.491, 5.972, 11.393], [5.89, 4.426, 8.375], [10.462, 2.546, 6.088], [2.137, 4.033, 8.08], [7.879, 7.685, 5.865], [4.552, 3.609, 10.963], [8.198, 4.75, 6.174], [9.816, 9.944, 7.178], [5.176, 10.099, 6.536], [4.969, 8.501, 6.758], [7.59, 0.715, 6.07], [7.321, 3.543, 12.459], [7.418, 6.065, 10.141], [8.616, 7.689, 7.303], [6.818, 2.836, 13.782], [0.762, 5.264, 11.977], [9.624, 8.662, 10.776], [2.608, 6.528, 8.434], [8.02, 3.588, 9.694], [9.007, 10.452, 5.853], [4.36, 2.337, 9.963], [4.089, 5.013, 10.262], [7.743, 0.267, 9.865], [2.302, 1.395, 11.239], [3.49, 7.952, 6.314], [6.173, 10.161, 12.154], [8.975, 7.445, 11.698], [9.014, 1.248, 9.81], [6.769, 0.754, 11.065], [8.546, 9.016, 5.102], [9.829, 5.123, 11.151], [6.987, 0.029, 8.453], [0.841, 7.789, 6.958], [8.214, 6.169, 5.331], [1.482, 3.083, 5.727], [3.572, 7.625, 10.49], [2.237, 2.55, 12.411], [6.249, 7.796, 6.02], [5.566, 3.624, 6.976], [3.008, 6.181, 9.942], [5.204, 0.53, 13.126], [2.186, 1.54, 8.703], [2.477, 4.132, 6.495], [10.492, 2.224, 7.67], [8.698, 2.775, 11.947], [5.443, 9.056, 11.138], [3.705, 10.195, 9.641], [3.669, 3.34, 12.296], [5.664, 2.043, 7.288], [4.088, 3.887, 6.348], [4.992, 8.235, 8.347], [3.193, 1.206, 9.904], [6.736, 4.058, 5.927], [1.724, 5.859, 10.813], [9.41, 3.754, 5.744], [4.498, -0.062, 21.624], [9.515, -0.025, 19.553], [3.085, 5.195, 22.109], [5.996, 3.44, 17.375], [3.675, 7.054, 17.628], [9.706, 1.696, 23.589], [9.708, 8.692, 23.59], [3.298, 5.246, 19.862], [1.97, -0.055, 21.824], [7.221, 3.446, 21.824], [1.648, 8.696, 23.636], [7.524, 5.048, 17.725], [11.002, -0.056, 23.216], [9.658, 5.211, 17.94], [11.235, 0.317, 18.845], [3.086, 8.694, 22.109], [7.904, 7.07, 18.168], [9.707, 5.196, 23.591], [0.78, 7.204, 18.522], [9.697, 3.633, 19.486], [8.72, 1.752, 19.995], [5.811, 1.562, 19.174], [3.527, 3.32, 17.827], [5.713, 8.771, 18.851], [4.629, 7.051, 19.434], [7.15, 1.7, 17.638], [9.749, 6.939, 21.632], [4.456, 8.692, 23.582], [9.75, -0.06, 21.633], [1.647, 1.696, 23.637], [3.869, 8.919, 16.44], [3.444, 8.671, 20.039], [1.634, 5.361, 18.57], [7.222, -0.053, 21.824], [4.496, 3.442, 21.626], [1.968, 3.445, 21.821], [5.749, 6.945, 23.211], [3.268, 7.501, 15.068], [8.338, 8.696, 22.117], [3.084, 1.696, 22.108], [8.835, 8.664, 20.011], [6.895, 1.695, 23.637], [5.762, 8.672, 16.076], [8.47, 3.112, 17.818], [3.561, -0.02, 17.802], [5.749, -0.056, 23.209], [11.002, 3.444, 23.215], [2.064, 1.632, 18.216], [3.358, 1.692, 19.954], [1.971, 6.944, 21.823], [7.223, 6.946, 21.826], [4.75, 3.48, 19.389], [5.749, 3.444, 23.21], [6.896, 5.194, 23.638], [8.306, 5.096, 20.017], [7.438, 8.709, 17.192], [8.698, 8.592, 15.745], [8.336, 1.696, 22.116], [4.454, 1.693, 23.579], [4.456, 5.196, 23.581], [1.649, 5.194, 23.636], [11.002, 6.944, 23.215], [3.12, -0.442, 15.034], [9.612, 6.774, 19.475], [4.498, 6.94, 21.624], [5.743, 5.315, 19.075], [4.328, 2.174, 15.268], [9.747, 3.443, 21.633], [8.337, 5.196, 22.118], [6.896, 8.697, 23.637], [4.561, -0.154, 19.53], [10.894, 5.226, 20.142], [6.181, 6.866, 14.232], [1.928, 1.672, 13.682], [1.669, 1.608, 16.351], [1.0, 3.263, 18.696], [2.777, 1.254, 15.111], [6.812, 1.026, 15.796], [10.079, 6.286, 15.553], [5.792, 1.556, 14.442], [1.139, 3.729, 12.347], [9.13, 0.019, 14.093], [8.178, -0.056, 17.974], [0.784, 6.27, 13.199], [4.539, 3.545, 16.364], [4.5, 5.058, 15.577], [3.241, 6.101, 16.088], [7.532, 5.599, 15.904], [2.27, 8.648, 12.856], [1.784, 5.331, 16.556]]}, "run_times": ["melt and quench of 2 cells with the learned potential PET-MAD, 64 runs (162 atoms): 2,515 to 5,271 s each on 4 vCPUs (AMD EPYC, Intel Xeon).", "r²SCAN relaxation, 128 runs (162 atoms): 84 to 915 s each on 16 vCPUs (AMD EPYC, Intel Xeon).", "HSE06 single point, 4 runs (162 atoms): 379 to 1,149 s each on 16 vCPUs (AMD EPYC, Intel Xeon)."]}